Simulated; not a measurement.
{"formula": "GaTaF6", "space_group": "Fm-3m", "property": "lattice thermal conductivity", "of": {"temperature_K": 300}, "method": {"name": "harmonic phonons by finite displacements in r²SCAN", "program": "Our DFT code for the forces and phonopy 4.13 for the interpolation, with our own scripts for the force constants and sums", "known_error": "In our tests of r²SCAN, 11 of 136 crystals with a measured structure had an imaginary mode, and in 7 crystals whose lowest mode was at 20i to 73i cm⁻¹, VASP's lay within 9 cm⁻¹ of it."}, "notes": ["The values leave out spin–orbit coupling.", "The remaining notes are on the crystal's structure and ground state.", "The gap of a halide in r²SCAN is typically 25 to 35% too narrow, by our tests.", "With spin–orbit coupling a gap in r²SCAN is usually too narrow, so it needn't be nearer the real one than the gap without."], "structure": {"cell": {"a": 9.056}, "sites": [["Ga", "4a", 0, 0, 0], ["Ta", "4b", 0.5, 0.5, 0.5], ["F", "24e", 0.2894, 0, 0]], "relaxed_in": "r²SCAN", "starting_structure": "a calculated one, made by putting other elements into a structure from the Materials Project or the Crystallography Open Database and relaxing it with the learned potential PET-OMat"}, "values": {"conductivity_W_per_m_K": null}, "ground_state": {"method": "r²SCAN", "program": "our DFT code", "energy_above_hull_meV_per_atom": 50, "magnetic_order": "none"}, "notes_on_the_results": {"notes": ["No conductivity was calculated, since the Boltzmann equation needs every phonon to be real.", "There are imaginary modes at 8 of the 8 wavevectors that were calculated. The lowest calculated mode is 34i cm⁻¹ at X. It has 53% of its kinetic energy on Ta and 46% on F, and moves the atoms mostly along the wavevector. F moves furthest. So the crystal would distort at 0 K, unless zero-point motion prevents it. Heat can make such a structure stable, which harmonic phonons can't show."]}, "run_times": {"this_property": ["Our DFT code, r²SCAN single point, 12 runs: from 7 s (8 atoms, 4×4×4 k-mesh) to 24 s (16 atoms, 32 k-points) on 4 vCPUs (AMD EPYC), summing to 3.5 min.", "Our DFT code, r²SCAN single point, 20 runs (32 atoms, 16 k-points): 9 to 17 s each on 16 vCPUs (AMD EPYC), summing to 4.6 min.", "Our DFT code, r²SCAN DFPT permittivity and Born charges with their ground state (8 atoms, 4×4×4 k-mesh, further k-points of its own for the field's response): 15 s on 4 vCPUs (AMD EPYC).", "phonopy, phonon spectrum and thermal properties from given force constants (8 atoms): 3 s on 4 vCPUs (AMD EPYC).", "phonopy, phonon density of states from given force constants (8 atoms): 3 s on 4 vCPUs (AMD EPYC).", "Together these used 89 vCPU-minutes."]}}